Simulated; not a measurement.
{"formula": "Co5Ni4Ir", "space_group": "P1", "property": "orbital make-up of the electronic states", "method": {"name": "r²SCAN, with Löwdin's projections of the states", "program": "our DFT code", "known_error": "In our tests on 61 crystals, our DFT code and VASP agreed within 0.05 eV on a centre and 1 point on a share nine times in ten, but another choice of orbitals often changes a share by 10 to 60% of itself, and typically moves a centre by 0.1 eV, or by 0.3 for an early metal's d and 0.7 for a metal's p."}, "notes": ["Our DFT code projects the states on free atoms' orbitals, made orthogonal by Löwdin's method, and our own script averages over energy, so counts and shares are approximate.", "A shell's centre is the mean energy of the middle 80% of its filled states, over all its element's atoms, and its marks are the means around their 10% and 90% points. Its count includes its share of the bonds, so a formally empty shell has one too.", "Energies are from the Fermi level, and states are counted down to −12 eV. A shell may have gaps between its marks, so its centre is a mean and needn't be a level. Weight in a distant band can pull a mark far out, and the centre too.", "Densities of states are of both spins, and are converged to about 5%, except beside narrow peaks and in dips. Those at the Fermi level are averaged over about 0.1 eV, so beside a steep edge they take in its tail.", "The rest of the states lies in shells that aren't named, such as most elements' outer s, or in no orbital, as between the atoms. Most metals' empty p shells aren't projected on, so their neighbours' counts and shares take in part of that weight.", "These states are calculated without spin–orbit coupling, which would split Ir 5d.", "The remaining notes are on the crystal's structure and ground state.", "r²SCAN puts the magnetic metals Cr, Fe and Co too low in energy beside many of their compounds, so one that has been made can seem unstable, most of all where that element is among its competing phases.", "The magnetic orders were compared without spin–orbit coupling, which is strong on Ir, and can change which is lowest.", "r²SCAN can give a metal moments that are too large, or that the real one lacks, and can choose the wrong order."], "values": {"filled_shells": {"Co 3d": {"electrons_per_atom": 7.7, "centre_eV": -2.92, "lower_mark_eV": -5.1, "upper_mark_eV": -0.9}, "Ni 3d": {"electrons_per_atom": 8.8, "centre_eV": -2.41, "lower_mark_eV": -4.5, "upper_mark_eV": -0.9}, "Ir 5d": {"electrons_per_atom": 8.1, "centre_eV": -3.74, "lower_mark_eV": -5.9, "upper_mark_eV": -0.9}}, "states_at_the_fermi_level_per_eV_per_atom": 0.74, "mean_states_per_eV_per_atom_in_ranges_from_the_fermi_level": {"−1.5 to 0 eV": 1.34, "−0.3 to 0 eV": 0.81, "0 to 0.3 eV": 0.81, "0 to 1.5 eV": 1.0}, "shares_at_the_fermi_level_percent": {"Co 3d": 47, "Ni 3d": 35, "Ir 5d": 7, "the rest": 11}, "states_at_the_fermi_level_per_eV_per_atom_of_its_element": {"Co 3d": 0.7, "Ni 3d": 0.65, "Ir 5d": 0.52}}, "structure": {"cell": {"a": 4.311, "b": 4.767, "c": 6.483, "alpha": 108.95, "beta": 89.93, "gamma": 116.75}, "sites": [["Co", "1a", 0, 0, 0], ["Co", "1a", 0.0498, 0.7951, 0.2972], ["Co", "1a", 0.2621, 0.2064, 0.7098], ["Co", "1a", 0.5978, 0.198, 0.1972], ["Co", "1a", 0.6548, 0.0133, 0.5056], ["Ni", "1a", 0.4049, 0.8114, 0.8085], ["Ni", "1a", 0.4613, 0.6044, 0.0978], ["Ni", "1a", 0.8052, 0.617, 0.6108], ["Ni", "1a", 0.8587, 0.4033, 0.9025], ["Ir", "1a", 0.2049, 0.4087, 0.4053]], "relaxed_in": "r²SCAN", "starting_structure": "a calculated one from the Alexandria database"}, "ground_state": {"method": "r²SCAN", "program": "our DFT code", "energy_above_hull_meV_per_atom": 22, "magnetic_order": "ferromagnetic"}, "notes_on_the_results": {"notes": ["Within 1.5 eV of the Fermi level the density of states, per eV and atom and averaged over about 0.1 eV, is highest (2.45) at the lower end of that range. Within 1.5 eV of the Fermi level it is lowest (0.42) at the upper end of that range."]}, "run_times": {"this_property": ["Our DFT code, r²SCAN single point with density of states (10 atoms, 486 k-points, 3,179-point k-mesh for the density of states, spin-polarised): 9.7 min on 16 vCPUs (AMD EPYC)."]}}